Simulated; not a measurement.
{"formula": "BaZrO3", "space_group": "I4/mcm", "property": "point defect", "of": {"defect": "K on Ba's site"}, "method": {"name": "r²SCAN supercell at one k-point, searched from several starting structures in PBEsol, relaxed in VASP, given its energies by single points in our DFT code, corrected for its size, and set against HSE06's band edges", "program": "VASP 6.6.1 for the supercells' structures, with our DFT code for their energies, our DFT code for the band edges and the permittivity, and pydefect 0.10.1 for the correction", "known_error": "Twenty-four acceptors' levels were 0.26 eV from measured ones on average, and mostly too deep, and localised holes were up to 0.8 eV too deep; formation energies were 0.5 eV off for Schottky and Frenkel pairs, nearly all in halides, and a like calculation of neutral oxygen vacancies was 0.8 eV off. All those tests but the oxygen vacancies' had VASP's energies for the supercells, and not our DFT code's. The cells weren't relaxed again in our DFT code, which would usually change the energies only slightly."}, "notes": ["Charges from +1 to −1 were calculated, in a supercell of 60 atoms whose images lie 10.3 Å apart. There, at one mean-value k-point, away from Γ, VASP relaxed eight defect structures with PBEsol, and then, with r²SCAN, the best at each charge that the defect held. A relaxation stops, often at its first step in the second functional, once it is predicted to gain under 4 meV more in the first or 8 meV in the second, and that gain is counted. One that runs out of steps may have up to 50 meV left. The size correction (after Kumagai and Oba) uses a static permittivity of 53.", "This K has no valence electron left to give once the defect's charge is −1, so at +1 the further holes are on the host's atoms, some of which may have formed a new bond. Only the nearest neighbours are listed, so longer bonds may be left out. HSE06 often makes so wide a gap too narrow, by a few tenths of an eV or, in the widest, by over 2 eV, so levels may lie further from one edge or both than is given, and one just inside the true gap may be missed. The edges' error also passes into the formation energies of charged states, and of those with a shallow or localised carrier.", "The remaining notes are on the crystal's structure and ground state.", "The gap in r²SCAN is typically 20 to 30% too narrow, by our tests."], "caution": "Some of these results are doubtful; see the notes after them.", "values": {"host_band_gap_eV": 4.7, "stable_charges": [1, 0, -1], "transition_levels": [{"charges": "+1/0", "above_valence_band_eV": null, "below_conduction_band_eV": null}, {"charges": "0/-1", "above_valence_band_eV": null, "below_conduction_band_eV": null}], "formation_energy_with_fermi_level_at_valence_band_top_eV": {"+1": null, "0": null, "-1": 1.75}, "formation_energy_with_fermi_level_in_mid_gap_eV": -0.6, "growth_for_these_energies": {"favours_the_defect": "most", "chemical_potentials_from_elements_at_0_K_eV": {"K": -1.73, "Ba": -5.3}, "in_equilibrium_with": ["O₂ gas at 1000 K and 1 bar", "solid K₂ZrO₃ from the Materials Project", "solid K₄Zr₅O₁₂ from the Materials Project"]}, "unpaired_electrons": {"+1": null, "0": 1, "-1": 0}}, "structure": {"cell": {"a": 5.946, "c": 8.412}, "sites": [["Ba", "4b", 0, 0.5, 0.25], ["Zr", "4c", 0, 0, 0], ["O", "4a", 0, 0, 0.25], ["O", "8h", 0.2429, 0.7429, 0]], "relaxed_in": "r²SCAN", "starting_structure": "a calculated one from the Materials Project"}, "ground_state": {"method": "r²SCAN", "program": "our DFT code", "energy_above_hull_meV_per_atom": 0, "magnetic_order": "none"}, "notes_on_the_results": {"notes": ["Aligned by the mean electrostatic potential, HSE06's valence-band top lies 0.72 eV below r²SCAN's, and its conduction-band bottom 0.28 eV above r²SCAN's, whose gap is 3.69 eV with the supercell's settings. Unless it is said below, a deep level stays put while those edges move, so its depth changes by that edge's shift.", "The formation energies and levels are from single points in our DFT code with r²SCAN, at the same k-point, on the structures that VASP relaxed: the perfect cell's and the defect's at charges of +1 and −1, and also as the trapped hole distorts it. The elements' energies are our DFT code's too, as the chemical potentials are. The structures, the spins, the orbitals that decide which states count and the relaxation that follows a capture are VASP's. So are r²SCAN's own gap and band edges above, and the energy by which the perfect crystal traps a carrier, which therefore compares only roughly with the energies here.", "At a charge of −1, it has 12 O at 3.00 to 3.07 Å and 8 Zr at 3.62 Å, where Ba had 12 O at 2.93 to 3.02 Å and 8 Zr at 3.64 Å. At a charge of +1, it has 11 O at 2.53 to 3.19 Å, where Ba had 12 O at 2.93 to 3.02 Å (of which 1 O is now 3.29 Å away), and lies 0.3 Å off the site, and one O atom has moved 1.4 Å off its site. At a charge of 0 the defect has the localised hole. 64% of its orbital is on one O, with 21% in all on three more O nearby. The first O's 2 bonds to Zr, of 2.09 Å, lengthen by 0.11 Å, its 3 bonds to Ba, of 2.91 to 2.97 Å, lengthen by between 0.00 and 0.12 Å, and its bond to K, of 3.03 Å, shortens by 0.05 Å.", "The following capture's numbers are only for information, and aren't settled, since the energy of one of its two charges isn't. At a charge of 0 the defect can capture an electron from the conduction-band bottom, which frees 4.23 eV. The atoms then move, by 2.4 amu^½ Å in mass-weighted distance, and give 1.05 eV to phonons, so the emission peaks at 3.18 eV. Of that relaxation, 0.41 eV is the correction for the cell's size, mostly for the ions' polarisation beyond it. The motion and its forces are only those within the cell. By the forces that set off that motion, the phonons' mean energy is 51 meV, and so the Huang–Rhys factor is 20. That makes the band 0.55 eV wide at half its height in the cold, and 0.63 eV at 300 K. The two states' parabolas cross 2.4 eV up, which is the classical barrier to capture without light. Any error in HSE06's gap passes into these energies.", "A hole traps itself beside it by 0.45 eV, and in the perfect crystal by 0.36 eV, both by VASP, so the defect hardly binds it, and the energy and levels at a charge of 0 aren't counted.", "These numbers aren't settled, and are only for information. With the Fermi level at the valence-band top, the formation energy came out at 1.28 eV at a charge of 0. A localised carrier's energy is from an orbital of the distorted cell without it, and moves with its band edge from r²SCAN to HSE06.", "O₂ is taken as no richer than at 1000 K and 1 bar, and all else is at 0 K. With the Fermi level less than 2.95 eV below the conduction-band bottom its energy is below zero, so it would form until it had pushed the Fermi level back.", "With two or more holes, this defect may have a lower structure than the search found, since two O atoms can then bond, and not every pair was tried. So the values that this is likeliest to change aren't given, and the others are for the structures that were found."]}, "run_times": {"this_property": ["Our DFT code, r²SCAN single point, 6 runs: from 7 s (10 atoms, 75 k-points) to 25 s (60 atoms, 1 k-point, charged cell) on 4 vCPUs, summing to 1.8 min.", "Our DFT code, HSE06 single point (10 atoms, 75 k-points): 12 s on 16 vCPUs (AMD EPYC).", "Our DFT code, r²SCAN single point with band energies, 2 runs (10 atoms, 5×5×5 k-mesh): 5 s (bands at 4 k-points) and 11 s (bands at 16 k-points) on 4 vCPUs.", "Our DFT code, r²SCAN DFPT Γ-point phonons, permittivity and Born charges with their ground state (10 atoms, 75 k-points, further k-points of its own for the field's response): 11 s on 16 vCPUs (AMD EPYC).", "pydefect, finite-size charge corrections, 16 runs: 2 to 3 s each on 4 vCPUs, summing to 40 s.", "Its runs, timed or not, include those on the perfect crystal, and any on an element, but not those behind its hull of competing phases."]}}